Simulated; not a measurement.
{"formula": "Y4RuGa", "space_group": "C2/c", "property": "orbital make-up of the electronic states", "method": {"name": "r²SCAN, with Löwdin's projections of the states", "program": "our DFT code", "known_error": "In our tests on 61 crystals, our DFT code and VASP agreed within 0.05 eV on a centre and 1 point on a share nine times in ten, but another choice of orbitals often changes a share by 10 to 60% of itself, and typically moves a centre by 0.1 eV, or by 0.3 for an early metal's d and 0.7 for a metal's p."}, "notes": ["Our DFT code projects the states on free atoms' orbitals, made orthogonal by Löwdin's method, and our own script averages over energy, so counts and shares are approximate.", "A shell's centre is the mean energy of the middle 80% of its filled states, over all its element's atoms, and its marks are the means around their 10% and 90% points. Its count includes its share of the bonds, so a formally empty shell has one too.", "Energies are from the Fermi level, and states are counted down to −12 eV, or −17 for Y 4d, Ga 4s and Ga 4p. A shell may have gaps between its marks, so its centre is a mean and needn't be a level. Weight in a distant band can pull a mark far out, and the centre too.", "Densities of states are of both spins, and are converged to about 5%, except beside narrow peaks and in dips. Those at the Fermi level are averaged over about 0.1 eV, so beside a steep edge they take in its tail.", "The rest of the states lies in shells that aren't named, such as most elements' outer s, or in no orbital, as between the atoms. Most metals' empty p shells aren't projected on, so their neighbours' counts and shares take in part of that weight.", "The d shell of Y is wide enough to take in part of the neighbours' states, so its weight in the filled states and at the Fermi level can be too high."], "caution": "The crystal's structure or ground state is in some doubt; see the notes after the results.", "structure": {"cell": {"a": 8.944, "b": 13.291, "c": 6.269, "beta": 121.43}, "sites": [["Y", "8f", 0.1214, 0.1779, 0.0909], ["Y", "8f", 0.212, 0.4367, 0.2996], ["Ru", "4e", 0, 1.0005, 0.25], ["Ga", "4e", 0, 0.6325, 0.25]], "relaxed_in": "r²SCAN", "starting_structure": "a calculated one from the Alexandria database"}, "values": {"filled_shells": {"Y 4d": {"electrons_per_atom": 1.9, "centre_eV": -1.54, "lower_mark_eV": -3.5, "upper_mark_eV": -0.2}, "Ru 4d": {"electrons_per_atom": 7.5, "centre_eV": -2.11, "lower_mark_eV": -2.9, "upper_mark_eV": -1.1}, "Ga 4s": {"electrons_per_atom": 1.2, "centre_eV": -6.16, "lower_mark_eV": -6.6, "upper_mark_eV": -4.0}, "Ga 4p": {"electrons_per_atom": 2.6, "centre_eV": -1.48, "lower_mark_eV": -3.1, "upper_mark_eV": -0.4}}, "states_at_the_fermi_level_per_eV_per_atom": 0.84, "mean_states_per_eV_per_atom_in_ranges_from_the_fermi_level": {"−1.5 to 0 eV": 0.88, "−0.3 to 0 eV": 0.89, "0 to 0.3 eV": 0.89, "0 to 1.5 eV": 0.93}, "shares_at_the_fermi_level_percent": {"Y 4d": 70, "Ga 4p": 9, "Ru 4d": 6, "Ga 4s": 1, "the rest": 14}, "states_at_the_fermi_level_per_eV_per_atom_of_its_element": {"Y 4d": 0.88, "Ru 4d": 0.32, "Ga 4s": 0.025, "Ga 4p": 0.46}}, "ground_state": {"method": "r²SCAN", "program": "our DFT code", "energy_above_hull_meV_per_atom": 53, "magnetic_order": "ferromagnetic", "kind_of_order_is_decided_in_this_method": false}, "notes_on_the_results": {"notes": ["Within 1.5 eV of the Fermi level the density of states, per eV and atom and averaged over about 0.1 eV, is highest (1.04) at −1.05 eV. Within 1.5 eV of the Fermi level it is lowest (0.65) at −0.70 eV.", "The remaining notes are on the crystal's structure and ground state.", "The magnetic order is undecided, since the lowest states are too close to rank with confidence. DFT often gives a metal weak moments that the real one lacks, so this one's may not be real."]}, "run_times": {"this_property": ["Our DFT code, r²SCAN single point with density of states (12 atoms, 7×7×7 k-mesh, 12×12×12 k-mesh for the density of states, spin-polarised): 3.9 min on 16 vCPUs (AMD EPYC)."]}}